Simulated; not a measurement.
{"formula": "Ag2BiSbS4", "space_group": "Imma", "property": "relaxed structure and formation energy", "method": {"name": "r²SCAN", "program": "dft", "known_error": "On compounds other than oxides and halides in our tests, it missed measured formation enthalpies by 0.06 eV per atom and volumes by 1.6% on average. Its competing phases and elements may have used any of our builds. Put on one zero, their energies agreed within 0.13 meV per atom in nine of ten, but about one magnetic run in fifty ended in another state."}, "notes": ["A learned potential took the relaxation's first steps, and DFT finished it. No distortion of lower symmetry was looked for, except any that an order of spins or orbitals brings, so the crystal may be unstable against one.", "The values with spin–orbit coupling rest on a further run, with no atom moved. All the others leave it out. In our tests on four compounds of Pb, formation energies lay 0.12 eV per atom below measured enthalpies on average without the coupling, and 0.03 below with it.", "The hull is built from a list of measured and predicted phases of these elements, in the same method. Most of those were relaxed by a learned potential and then loosely by DFT, which in a few left the potential's cell as it was.", "In our tests the cohesive energies of 22 transition metals missed by 0.4 eV per atom on average, and a compound carries its elements' errors in proportion.", "Without spin–orbit coupling, which lowers free atoms of Tl, Pb, Bi and Po, the cohesive energy is too high.", "A label such as Ag1 counts that element's sites, in the structure's order.", "Our list of phases has no other structure of this formula, so none was compared.", "r²SCAN puts Cu's and Ag's filled d levels too high, so such a compound's gap is typically 0.6 to 1.1 eV too narrow, and can close.", "With spin–orbit coupling a gap in r²SCAN is usually too narrow, so it needn't be nearer the real one than the gap without."], "caution": "Some of these results are doubtful; see the notes after them.", "structure": {"cell": {"a": 7.874, "b": 7.937, "c": 11.179}, "sites": [["Ag", "4a", 0, 0, 0], ["Ag", "4c", 0.25, 0.25, 0.25], ["Bi", "4b", 0, 0, 0.5], ["Sb", "4d", 0.25, 0.25, 0.75], ["S", "8h", 0, 0.002, 0.7528], ["S", "8i", 0.2445, 0.25, 0.999]], "relaxed_in": "r²SCAN", "before_relaxation": {"source": "a calculated one from the Alexandria database", "space_group": "Imma", "cell": {"a": 7.908, "b": 7.975, "c": 11.232}, "sites": [["Ag", "4a", 0, 0, 0], ["Ag", "4c", 0.25, 0.25, 0.25], ["Bi", "4b", 0, 0, 0.5], ["Sb", "4d", 0.25, 0.25, 0.75], ["S", "8h", 0, 0.0024, 0.7528], ["S", "8i", 0.2443, 0.25, 0.9988]]}}, "values": {"formation_energy_eV_per_atom": -0.249, "energy_above_hull_meV_per_atom": 46, "cohesive_energy_eV_per_atom": 3.05, "band_gap_eV": 0.66, "gap_is_direct": false, "least_direct_gap_eV": 1.52, "density_g_per_cm3": 6.41, "volume_Å3_per_atom": 21.83, "magnetic_order": "none", "formation_energy_with_spin_orbit_eV_per_atom": -0.205, "band_gap_with_spin_orbit_eV": 0.45, "least_direct_gap_with_spin_orbit_eV": 1.28, "dimensions_of_bonding": 3, "is_polar": false, "nearest_neighbours_Å": {"Ag–S": 2.76, "Sb–S": 2.78, "Bi–S": 2.83}, "neighbours": {"Ag1": "6 S at 2.76 Å [AgS₆ octahedron]", "Ag2": "6 S at 2.81 Å [AgS₆ octahedron]", "Bi": "6 S at 2.83 Å [BiS₆ octahedron]", "Sb": "6 S at 2.78 Å [SbS₆ octahedron]", "S1": "3 Ag (1 at 2.76 and 2 at 2.81 Å), 2 Sb at 2.78 Å and 1 Bi at 2.83 Å", "S2": "3 Ag (2 at 2.76 and 1 at 2.81 Å), 1 Sb at 2.78 Å and 2 Bi at 2.83 Å"}, "shortest_distances_of_other_pairs_Å": {"Ag–Ag": 3.94, "Ag–Bi": 3.94, "Sb–Sb": 3.94, "Ag–Sb": 3.95, "Bi–Sb": 3.95, "Bi–Bi": 3.97}, "lowest_mixture_of_other_formulas": [{"formula": "AgBi3S5", "space_group": "C2/m", "share_of_atoms": 0.375, "formation_energy_eV_per_atom": -0.383, "structure_is_from": "the Materials Project"}, {"formula": "AgSbS2", "space_group": "C2/c", "share_of_atoms": 0.333, "formation_energy_eV_per_atom": -0.264, "structure_is_from": "the Materials Project"}, {"formula": "Ag3SbS3", "space_group": "P2_1/c", "share_of_atoms": 0.292, "formation_energy_eV_per_atom": -0.218, "structure_is_from": "the Materials Project"}], "energy_above_that_mixture_meV_per_atom": 46}, "notes_on_the_results": {"notes": ["With a gap as narrow as this crystal's, r²SCAN can put the wrong valley lowest, as it does in Ge.", "Through its 6 S, Ag1 shares edges with 6 Ag, 2 Bi and 4 Sb, and corners with 6 Bi. Through its 6 S, Ag2 shares edges with 6 Ag, 4 Bi and 2 Sb, and corners with 6 Sb. Through its 6 S, Bi shares edges with 6 Ag, 2 Bi and 4 Sb, and corners with 6 Ag. Through its 6 S, Sb shares edges with 6 Ag, 4 Bi and 2 Sb, and corners with 6 Ag.", "The formation energy is relative to fcc Ag, rhombohedral Bi, rhombohedral Sb and orthorhombic S₈.", "No moments survive from a start with parallel spins.", "The band gap is indirect, from the zone-boundary point k = (0, 0, 1) to a point near k = (0, 0.43, 0.43). The least direct gap lies at a point near k = (0.42, 0.1, 0.36). Here k is in the reciprocal axes of the conventional cell."]}, "run_times": {"relaxation_and_ground_state": ["The learned potential PET-MAD, first guess at the structure, which DFT may not use (16 atoms): 9 s on 4 vCPUs (AMD EPYC).", "r²SCAN single point, 4 runs (16 atoms): from 11 s (48 k-points) to 19 s (128 k-points) on 4 vCPUs (AMD EPYC), summing to 60 s.", "r²SCAN relaxation (16 atoms, 72 k-points, 4 steps): 10 s on 16 vCPUs (AMD EPYC).", "r²SCAN single point with band energies, 3 runs (16 atoms, 72 k-points): from 10 s (bands at 40 k-points) to 17 s (bands at 86 k-points) on 16 vCPUs (AMD EPYC), summing to 44 s.", "r²SCAN+SOC single point with band energies, 2 runs (16 atoms, 48 k-points): 18 s (bands at 12 k-points) and 23 s (with a search for the band edges over many further k-points) on 16 vCPUs (AMD EPYC).", "Together these used 30 vCPU-minutes."]}}